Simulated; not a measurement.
{"formula": "LaTi3O7", "space_group": "P2_1/m", "property": "band gap and magnetic moments under pressure", "method": {"name": "r²SCAN+U (U = 1.4 eV on Ti), from cells of slightly less and more volume with the shape and atoms relaxed, at 0 K", "program": "dft", "known_error": "In our tests of r²SCAN on nine mostly stiff crystals without moments, the gap's dE/d ln V was on average 1.0 eV from the measured one and its dE/dP 7 meV per GPa, though a soft crystal's error per GPa can be many times that, and those tests say nothing of a magnet's slopes."}, "notes": ["The remaining notes are on the crystal's structure and ground state.", "r²SCAN+U can choose the wrong magnetic order, or give one to a crystal that really has none.", "A U can give moments to a compound with one d electron that really has none, as it does the metal SrVO₃, and VO₂, whose ions really pair."], "caution": "Some of these results are doubtful; see the notes after them.", "structure": {"cell": {"a": 6.495, "b": 3.899, "c": 10.5, "beta": 96.39}, "sites": [["La", "2e", 0.0019, 0.25, 0.1613], ["Ti", "2e", 0.253, 0.25, 0.6526], ["Ti", "2e", 0.5432, 0.25, 0.8961], ["Ti", "2e", 0.6948, 0.25, 0.5529], ["O", "2e", 0.2405, 0.25, 0.8364], ["O", "2e", 0.3627, 0.25, 0.4834], ["O", "2e", 0.4663, 0.25, 0.0778], ["O", "2e", 0.5539, 0.25, 0.7165], ["O", "2e", 0.7708, 0.25, 0.3644], ["O", "2e", 0.8403, 0.25, 0.9369], ["O", "2e", 0.9485, 0.25, 0.6527]], "relaxed_in": "r²SCAN+U (U = 1.4 eV on Ti)", "starting_structure": "a guess, made by putting other elements into another crystal's structure, and relaxing or resizing it with learned potentials"}, "values": {"gap_slope_with_pressure_meV_per_GPa": null, "gap_slope_with_log_volume_eV": null, "least_direct_gap_slope_with_log_volume_eV": null, "log_moment_slope_with_log_volume": 1.97, "hydrostatic_bulk_modulus_GPa": 144}, "ground_state": {"method": "r²SCAN+U", "program": "dft", "energy_above_hull_meV_per_atom": 12, "band_gap_eV": 0.73, "magnetic_order": "antiferromagnetic"}, "notes_on_the_results": {"notes": ["With 2% less and more volume (steps of 0.02 in ln V), and the shape and atoms relaxed, in the same magnetic order, the pressure changes by +2.97 and −2.77 GPa, which is a bulk modulus of 144 GPa. Each 1% of volume changes a by 0.39%, b by 0.09% and c by 0.53%, and the angles too.", "The r²SCAN+U gap changes by −10 meV when squeezed and by −9 meV when stretched. Those make no single slope. The squeezed side alone gives a dE/d ln V of 0.49 eV and the stretched side −0.47, and neither counts as a result.", "The least direct gap changes by +38 meV when squeezed and by −23 meV when stretched. Those make no single slope. The squeezed side alone gives a dE/d ln V of −1.91 eV and the stretched side −1.14, and neither counts as a result.", "The integral of the spin density's size, which is 0.09 μB per atom, changes by −4.34% when squeezed and by +3.54% when stretched, so d ln m/d ln V is 1.97."]}, "run_times": {"this_property": ["r²SCAN+U relaxation in a fixed cell, 9 runs (44 atoms, 72 k-points, spin-polarised): from 1.9 min (4 steps) to 5.9 min (9 steps) on 16 vCPUs (AMD EPYC), summing to 28 min.", "r²SCAN+U single point with band energies, 3 runs (44 atoms, 72 k-points, spin-polarised): from 45 s (bands at 40 k-points) to 68 s (bands at 39 k-points) on 16 vCPUs (AMD EPYC), summing to 3.0 min.", "Together these used 8.3 vCPU-hours."]}}